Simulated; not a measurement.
{"formula": "ZnSnO3", "space_group": "R-3", "property": "point defect", "of": {"defect": "Zn on Sn's site"}, "method": {"name": "HSE06 supercell at one k-point, with the atoms held where r²SCAN left them after a search in PBEsol, and corrected for its size", "program": "VASP 6.6.1, with our DFT code for the band gap and the permittivities, and pydefect 0.10.1 for the correction", "known_error": "This sort of defect wasn't checked systematically, but donors' levels deeper than 0.1 eV were 0.3 eV from measured ones on average, and anion vacancies' 0.5 eV."}, "notes": ["Charges from +2 to −2 were calculated, in a supercell of 80 atoms whose images lie 10.6 Å apart. There, at one mean-value k-point, away from Γ, VASP relaxed 19 defect structures with PBEsol, and then, with r²SCAN, the best at each charge that the defect held. A relaxation stops, often at its first step in the second functional, once it is predicted to gain under 4 meV more in the first or 8 meV in the second, and that gain is counted. One that runs out of steps may have up to 50 meV left. The size correction (after Kumagai and Oba) uses a static permittivity of 11.8 to 17.7 by axis.", "VASP then ran HSE06 on six of the defect's structures and on the perfect cell, with the atoms held. Those are the states that were stable in r²SCAN or might become so, and the hybrid hasn't tested any other charge. The valence-band top is the perfect cell's highest level, moved by r²SCAN's step from its k-point to the true top, and the gap of 3.4 eV is HSE06's by our DFT code. These values leave out spin–orbit coupling, which hardly changes the ground state's gap.", "Each charge's spin was chosen at a k-point that splits degenerate levels, and in PBEsol unless another came close there, so a higher one may be the true one. Only the nearest neighbours are listed, so longer bonds may be left out.", "The remaining notes are on the crystal's structure and ground state.", "A real form can lie above another if it is made at high pressure or temperature. DFT can also misrank two forms, as r²SCAN puts rutile above anatase, and hcp Co above bcc.", "The gap of an oxide of Zn, Cd, In or tetravalent Sn in r²SCAN is often half the real one."], "caution": "Some of these results are doubtful; see the notes after them.", "values": {"host_band_gap_eV": 3.35, "stable_charges": [1, 0, -1, -2], "transition_levels": [{"charges": "+1/0", "above_valence_band_eV": 0.84, "below_conduction_band_eV": 2.51}, {"charges": "0/-1", "above_valence_band_eV": 0.97, "below_conduction_band_eV": 2.38}, {"charges": "-1/-2", "above_valence_band_eV": 1.29, "below_conduction_band_eV": 2.07}]}, "structure": {"cell": {"a": 5.3, "c": 14.058}, "sites": [["Zn", "6c", 0, 0, 0.1351], ["Sn", "6c", 0, 0, 0.3503], ["O", "18f", 0.0074, 0.3061, 0.2519]], "relaxed_in": "r²SCAN", "starting_structure": "a calculated one from the Materials Project"}, "ground_state": {"method": "r²SCAN", "program": "our DFT code", "energy_above_hull_meV_per_atom": 55, "magnetic_order": "none"}, "notes_on_the_results": {"notes": ["As the Fermi level rises through the gap, the defect's charge goes from +1 to 0, then −1, then −2. (+1/0) lies 0.84 eV above the valence-band top and 2.51 eV below the conduction-band bottom. (0/−1) lies 0.97 eV above the valence-band top and 2.38 eV below the conduction-band bottom. (−1/−2) lies 1.29 eV above the valence-band top and 2.07 eV below the conduction-band bottom.", "Counting from the valence-band top, the study from r²SCAN's energies, in the same gap, has (+2/0) at 0.23 eV; (0/−1) at 1.45 eV; (−1/−2) at 1.79 eV.", "At a charge of −2, it has 6 O at 2.02 to 2.26 Å, where Sn had 6 O at 2.04 to 2.12 Å. At a charge of −1, with one unpaired electron and 84% of the atoms' spin on four O and one Zn, it has 6 O at 1.98 to 2.22 Å, where Sn had 6 O at 2.04 to 2.12 Å. At a charge of 0, with two unpaired electrons and 81% of the atoms' spin on six O and one Zn, it has 6 O at 2.02 to 2.10 Å, where Sn had 6 O at 2.04 to 2.12 Å. At a charge of +1, with one unpaired electron and 87% of the atoms' spin on two O, it has 4 O at 1.85 to 2.08 Å, where Sn had 6 O at 2.04 to 2.12 Å (of which 2 O are now 2.81 to 2.86 Å away), and lies 0.7 Å off the site, and one O atom has moved 1.5 Å off its site, and two O have formed a bond of 1.48 Å.", "At a charge of +2, HSE06 leaves a force of 1.4 eV/Å, net of any in the perfect cell, on an atom of a localised state that misses being stable by 0.41 eV, so that state might gain up to some tenths of an eV by relaxing.", "The charge 0 is stable by only 0.07 eV, which is within this method's error, so it may not be stable at all. In the study in r²SCAN, the last hole at a charge of +1 is bound hardly more deeply, if at all, than one that traps itself in the perfect crystal, which gains 0.32 eV with its self-interaction avoided. So it may belong or pass to the host, and that charge may not be stable. HSE06 often makes so wide a gap too narrow, by a few tenths of an eV or, in the widest, by over 2 eV, so levels may lie further from one edge or both than is given, and one just inside the true gap may be missed.", "The remaining notes are on the crystal's structure and ground state.", "Another structure of this formula, one from the Materials Project in space group R3c, lies 23 meV per atom below the crystal."]}, "run_times": {"this_property": ["Our DFT code, r²SCAN single point (10 atoms, 98 k-points): 5 s on 4 vCPUs (AMD EPYC).", "Our DFT code, HSE06 single point with band energies (10 atoms, 98 k-points, bands at 1 k-point): 27 s on 16 vCPUs (AMD EPYC).", "Our DFT code, r²SCAN single point with band energies (10 atoms, 196 k-points, bands at 4 k-points): 8 s on 4 vCPUs (AMD EPYC).", "Our DFT code, r²SCAN DFPT Γ-point phonons, permittivity and Born charges with their ground state (10 atoms, 5×5×5 k-mesh, further k-points of its own for the field's response): 19 s on 16 vCPUs (AMD EPYC).", "pydefect, finite-size charge corrections, 32 runs: 2 to 5 s each on 4 vCPUs, summing to 84 s.", "Its runs, timed or not, include those on the perfect crystal, and the semilocal search for the defect's structures."]}}